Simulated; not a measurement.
{"formula": "Rb2Np3ZrO12", "space_group": "R-3m", "property": "altermagnetism and spin splitting", "method": {"name": "r²SCAN+U (U = 1 eV on Np)", "program": "dft", "known_error": "Its classing of a given order agreed with a second analysis for all 137 antiferromagnets in our tests, so it is as sure as the calculated order and structure."}, "notes": ["These values belong to the calculated collinear order, which may well not be the real one, and another order would have others.", "The values leave out spin–orbit coupling.", "The remaining notes are on the crystal's structure and ground state.", "The moments on neptunium are the spins alone, without the orbital moment, which opposes the spin and is usually as large or larger. The real moments on neptunium, and their order, may be quite different, or they may vanish.", "With spin–orbit coupling a gap in r²SCAN+U is usually too narrow, so it needn't be nearer the real one than the gap without.", "r²SCAN+U can choose the wrong magnetic order, or give one to a crystal that really has none."], "caution": "The crystal's structure or ground state is in some doubt; see the notes after the results.", "structure": {"cell": {"a": 7.84, "c": 18.407}, "sites": [["Rb", "6c", 0, 0, 0.3733], ["Np", "9d", 0.5, 0, 0.5], ["Zr", "3a", 0, 0, 0], ["O", "18h", 0.1283, 0.8717, 0.1901], ["O", "18h", 0.1278, 0.8722, 0.9371]], "relaxed_in": "r²SCAN+U (U = 1 eV on Np)", "starting_structure": "a calculated one from the Alexandria database"}, "values": {"is_altermagnet": false, "largest_spin_moment_within_a_sphere_μB": 1.03}, "ground_state": {"method": "r²SCAN+U", "program": "dft", "energy_above_hull_meV_per_atom": 44, "magnetic_order": "antiferromagnetic", "kind_of_order_is_decided_in_this_method": false}, "notes_on_the_results": {"notes": ["In the calculated order, spins are opposed in 2/3 of the Np–Np pairs at 3.92 Å. The real crystal's pattern can be another.", "It isn't an altermagnet, since a translation takes one spin's atoms to the other's, which makes the two spins' bands the same at every k-point. None of the orders that were searched is one.", "The remaining notes are on the crystal's structure and ground state.", "The magnetic order is undecided, since the lowest states are too close to rank with confidence.", "The ground state's band edges weren't searched for again with spin–orbit coupling, so its gap with that may be too wide."]}}